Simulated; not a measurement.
{"formula": "C7H8O2", "space_group": "P2_1/c", "property": "effective masses", "method": {"name": "r²SCAN+rVV10 without spin–orbit coupling or phonons, as the bare bands' conductivity masses, averaged over each edge's carriers at 300 K", "program": "The DFT code and BoltzTraP2 26.3.1"}, "notes": ["A carrier's mass is the harmonic mean over directions.", "The distance to the next band is the least at one k-point, among the states within 0.1 eV of the edge.", "A density-of-states mass gives the effective density of states at 300 K, and can lie under the conductivity mass where a band isn't parabolic.", "Values are capped at 50 mₑ. A heavier mass is only rough, and the interpolation's noise can make it far too light.", "Coordinates of k are in the reciprocal axes of the conventional cell.", "The remaining notes are on the crystal's structure and ground state.", "In a crystal of molecules, the gap in r²SCAN+rVV10 was typically 35 to 45% narrower than by G₀W₀ in our tests."], "values": {"electron_mass_mₑ": 16, "electron_masses_by_direction_mₑ": {"along b": 8.3, "at 11° from the normal to the bc plane": 17, "at 11° from c": "over 50"}, "electron_density_of_states_mass_mₑ": 12, "effective_density_of_conduction_states_at_300_K_per_cm3": 1e+21, "conduction_bottom_at": "zone-boundary point k = (0.5, 0, 0)", "distance_to_the_next_conduction_band_eV": 0.0, "hole_mass_mₑ": 3.4, "hole_masses_by_direction_mₑ": {"at 4° from a": 2.2, "along b": 2.7, "at 4° from the normal to the ab plane": 15}, "hole_density_of_states_mass_mₑ": 4.0, "effective_density_of_valence_states_at_300_K_per_cm3": 2e+20, "valence_top_at": "zone-boundary point k = (0.5, 0, 0)", "distance_to_the_next_valence_band_eV": 0.0}, "structure": {"cell": {"a": 9.802, "b": 8.08, "c": 7.479, "beta": 108.11}, "sites": [["C", "4e", 0.0655, 0.0359, 0.2642], ["C", "4e", 0.1591, 0.5976, 0.7281], ["C", "4e", 0.2323, 0.2513, 0.2397], ["C", "4e", 0.2722, 0.6812, 0.892], ["C", "4e", 0.3111, 0.5451, 0.7871], ["C", "4e", 0.3494, 0.1308, 0.3221], ["C", "4e", 0.4062, 0.0245, 0.1885], ["H", "4e", 0.0483, 0.5171, 0.3067], ["H", "4e", 0.083, 0.0539, 0.4142], ["H", "4e", 0.1168, 0.6702, 0.6009], ["H", "4e", 0.2701, 0.6552, 0.0332], ["H", "4e", 0.3008, 0.6935, 0.3658], ["H", "4e", 0.3626, 0.0462, 0.0384], ["H", "4e", 0.4299, 0.1726, 0.4496], ["H", "4e", 0.5201, -0.0033, 0.2401], ["O", "4e", 0.0966, 0.1965, 0.1895], ["O", "4e", 0.253, 0.103, 0.7138]], "relaxed_in": "r²SCAN+rVV10", "starting_structure": "a measured one from the Crystallography Open Database"}, "ground_state": {"method": "r²SCAN+rVV10", "program": "dft", "energy_above_hull_meV_per_atom": 294, "magnetic_order": "none"}, "notes_on_the_results": {"notes": ["Electrons, whose edge lies at the zone-boundary point k = (0.5, 0, 0): 8.26 mₑ along b, 17.3 at 11° from the normal to the bc plane and 71 at 11° from c, with a harmonic mean of 15.6. Their density-of-states mass, with all bands and valleys, is 11.7 mₑ. At the edge's own wavevector, the next band lies 0.11 eV higher. Among the states within 0.1 eV of the edge, that vertical distance falls to zero.", "The remaining notes are on the crystal's structure and ground state.", "Its volume ends 7% smaller than in the measured structure from which it began. The calculation leaves out thermal and zero-point expansion."], "on_the_method": {"known_error": "We have no test on crystals of molecules or on bands as narrow as its electrons' and holes', whose masses depend strongly on the functional, and whose real carriers often hop as small polarons."}}, "run_times": {"this_property": ["r²SCAN+rVV10 single point with band energies, 6 runs (68 atoms, 3×3×3 k-mesh): from 7 s (bands at 1 k-point) to 1.8 min (bands at 320 k-points) on 16 vCPUs (Intel Xeon), summing to 5.0 min.", "BoltzTraP2, band interpolation and Boltzmann transport (68 atoms, 8 bands, 418 irreducible k-points): 3 s on 4 vCPUs (AMD EPYC).", "Together these used 81 vCPU-minutes."]}}